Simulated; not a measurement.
{"title": "On NiCl₂(10-14), CH₃COOH hands one CH₃COO to one Ni atom, and leaves with one of the surface's halogen atoms", "sort": "barrier of a ligand exchange", "process": "A model of a step in thermal atomic layer etching. Materials and reagents are varied systematically, so this pair needn't be a known or workable etch.", "equation": "Cl* + CH₃COOH → CH₃COO* + HCl", "notation": "A star marks what is bound to the surface. Each gas is the one written molecule, though some would condense or form dimers, as those of Al and Ga do strongly.", "surface": "NiCl₂(10-14). The reacting atom is one of the top Ni atoms, chosen for its low coordination. It starts with 5 Cl as neighbours, of which no Cl is terminal. Only paths that hand the ligand to that atom were searched.", "series": [{"series": "On chlorides, heavier halides and chlorinated surfaces, CH₃COOH hands one CH₃COO to a metal atom, and leaves with one of the surface's halogen atoms", "what_changes": "the surface", "here": "NiCl₂(10-14)"}, {"series": "On the (10-14) face of a dichloride of the CdCl₂ type, CH₃COOH hands one CH₃COO to a metal atom, and leaves with one of the surface's halogen atoms", "what_changes": "the compound", "here": "NiCl₂"}, {"series": "On NiCl₂(10-14), HL hands one L to one Ni atom, and leaves with one of the surface's halogen atoms", "what_changes": "the ligand L", "here": "CH₃COO"}], "method": {"slab": "The slab was cut from the crystal, at r²SCAN+rVV10's lattice, as a stoichiometric and nonpolar one whose ending the learned potential PET-MAD chose. Both its sides were relaxed in r²SCAN+rVV10 before its lowest atoms were held. Its ions start in high spin, all parallel. The searches for lower electronic states keep that order, and no Hubbard U is used. For this record DFT relaxed all but the 18 held atoms of the slab's 72 (Ni₂₄Cl₄₈), in a periodic cell of 12.48 by 12.48 Å at 112° (1.44 nm²) that is 25 Å high.", "dft": "Plane-wave PAW DFT in our DFT code, with a cutoff of 540 eV (around which the plane waves fade out), the Γ point alone, Gaussian smearing of 0.02 eV and a dipole correction. Each gas is one molecule in a box, at the same cutoff. Structures were converged on r²SCAN+rVV10's own forces, to 0.03 eV/Å unless a doubt says otherwise, by our optimiser, in which a learned potential only chooses the next point. Each energy is then a single point with a search for lower electronic states, magnetic ones included. The values in HSE06-D3(BJ), rev-vdW-DF2, RPBE and ωB97M-V are such single points on r²SCAN+rVV10's structures, and not those methods' own minima or saddles. RPBE has no dispersion term, so can put a state that dispersion binds, as it does a large adsorbed molecule, far too high. VASP 6.6.1 repeated r²SCAN+rVV10's single points, with its own PAW datasets and a cutoff of 600 eV.", "search": "Paths were searched with the potential PET-MAD (PET-MAD-S 1.6, learned from r²SCAN without spin), with D3(BJ) added. From 32 choices of reacting atoms it relaxed 195 poses with the bonds half made, tried to climb from 34 of them to saddles, and drove the bonds from 20 other starts, and found 25 paths, repeats included. The choices were of these sorts: H goes to a bridging Cl of the same Ni atom; H goes to a bridging Cl that isn't bonded to that Ni atom. 3 of the lowest paths were then tried in DFT. The record gives one that runs downhill from the gas if there is one, and otherwise the lowest, preferring those without side reactions. Each saddle has a negative curvature in DFT, and was followed down on both sides. A lower path, or another reaction altogether, may exist. Any barrier between the gas and the path's start wasn't searched for in DFT. Where a path's products lie above its saddle, it was ranked mostly by their energy in the potential. That potential was shown Mg in place of Ni, and Zn for the reacting atom. The potential also searched for deeper bound states, from about 30 starts in which the ligand had already passed. In r²SCAN+rVV10, none had a rise to the products over 0.1 eV above the path's largest.", "zero_point_terms": "They are harmonic, from the vibrations of 15 atoms at and around the reacting bonds, with all the others held.", "warnings": "The optimiser's points go through the program's interface for dynamics, which can warn of a trajectory's energy whenever the search jumps to an unrelated structure. A real change of electronic state at a given structure shows against its single point, and is then listed as a doubt."}, "known_errors": ["This sort missed our check against the temperatures at which chlorosilanes begin to exchange Cl for F on fluoride powders, which tests only an order. Over 14 cases, the path's highest point over the free reagent in r²SCAN+rVV10 put 16 of 22 like pairs (73%) in the measured order, where the mark was 75% and chance gives 50%. No other reagent or sort of surface was tested. Si(CH₃)₄, which doesn't react, lay above SiCl₄ on 5 of the 5 fluorides that have both values, where the mark was 5 of 6. No single step's measured barrier was found.", "A search with twice the effort and another seed led DFT to a highest saddle or a product over 0.1 eV lower in 8 of 28 repeated cases (by up to 1.19 eV), and to another sort of outcome in 3. On bare oxides alone, it found a lower one in 4 of 7. A finer k-mesh changed 14 cases' energies by 0.003 eV on average (0.4% of their mean size), and by at most 0.01.", "Molecules and crystals passed our check of the changes between like cases, against measured or tabulated enthalpies, which include the vibrations that these energies lack. r²SCAN+rVV10's mean errors, with their shares of the enthalpies' mean size, were 0.17 eV (5%) for 19 sublimations of halides, 0.10 eV (9%) for 13 gaseous dimers and adducts, 0.31 eV (33%) for 9 gas reactions that each exchange two to four F for Cl (half of it from InF₃ alone) and 0.33 eV (35%) for 4 reactions that form gaseous acetylacetonates. In the first two groups its values mostly lie above the enthalpies. On r²SCAN+rVV10's structures the four shares were 4, 8, 50 and 52% in HSE06-D3(BJ); 11, 10, 39 and 46% in rev-vdW-DF2; 43, 42, 41 and 53% in RPBE; 4, 5, 35 and 24% in ωB97M-V.", "Energies are electronic ones, extrapolated to no smearing, with no zero-point, thermal or entropy terms and no spin–orbit coupling. They hold for this slab and coverage, and the slab's size wasn't varied for this case."], "reacting_bonds": {"site_and_mechanism": "H goes to a bridging Cl of the same Ni atom", "bonds_to_form": ["O77–Ni23", "H73–Cl61"], "bonds_to_break": ["H73–O74"], "bonds_free_to_break_or_stay": ["Cl61–Ni23"]}, "outcome": "One saddle was found on the path. The step's largest rise is from the path's start to the products apart.", "values": [{"quantity": "barrier", "definition": "The energy of the saddle less that of the path's start.", "eV": {"r²SCAN+rVV10": 1.15, "HSE06-D3(BJ)": 1.24, "rev-vdW-DF2": 1.19, "RPBE": 1.36, "ωB97M-V": 1.09, "r²SCAN+rVV10 in VASP": 1.14}, "agreement": "The slab's 4 methods with dispersion span 0.15 eV, or 13% of r²SCAN+rVV10's value.", "zero_point_term_to_add_eV": {"r²SCAN+rVV10": -0.12}}, {"quantity": "saddle's energy from the gas", "definition": "The energy of the saddle less that of the reactants apart. It's negative where the saddle lies below the gas's level.", "eV": {"r²SCAN+rVV10": 0.08, "HSE06-D3(BJ)": 0.28, "rev-vdW-DF2": 0.31, "RPBE": 1.02, "ωB97M-V": 0.07, "r²SCAN+rVV10 in VASP": 0.09}, "agreement": "The slab's 4 methods with dispersion agree on the sign, and span 0.24 eV. RPBE, without dispersion, has the same sign as r²SCAN+rVV10.", "zero_point_term_to_add_eV": {"r²SCAN+rVV10": -0.08}}, {"quantity": "reverse barrier", "definition": "The energy of the saddle less that of the path's end.", "eV": {"r²SCAN+rVV10": 0.01, "HSE06-D3(BJ)": 0.01, "rev-vdW-DF2": 0.01, "RPBE": 0.02, "ωB97M-V": 0.02, "r²SCAN+rVV10 in VASP": 0.0}, "agreement": "The slab's 4 methods with dispersion span 0.01 eV.", "zero_point_term_to_add_eV": {"r²SCAN+rVV10": -0.01}}, {"quantity": "largest rise", "definition": "Each method's own largest rise from one state to a later one, between the reactants and the products, among the states that it calculated. In r²SCAN+rVV10 it's from the path's start to the products apart.", "eV": {"r²SCAN+rVV10": 1.32, "HSE06-D3(BJ)": 1.33, "rev-vdW-DF2": 1.24, "RPBE": 1.36, "ωB97M-V": 1.24, "r²SCAN+rVV10 in VASP": 1.3}, "agreement": "The slab's 4 methods with dispersion span 0.09 eV, or 7% of r²SCAN+rVV10's value.", "zero_point_term_to_add_eV": {"r²SCAN+rVV10": -0.17}}, {"quantity": "adsorption energy", "definition": "The energy of the path's start less that of the reactants apart. It's negative where the gas binds, before it reacts. Only places near the reacting sites were searched.", "eV": {"r²SCAN+rVV10": -1.07, "HSE06-D3(BJ)": -0.95, "rev-vdW-DF2": -0.88, "RPBE": -0.34, "ωB97M-V": -1.02, "r²SCAN+rVV10 in VASP": -1.06}, "agreement": "The slab's 4 methods with dispersion agree on the sign, and span 0.19 eV, or 18% of r²SCAN+rVV10's value. RPBE, without dispersion, has the same sign as r²SCAN+rVV10.", "zero_point_term_to_add_eV": {"r²SCAN+rVV10": 0.05}}, {"quantity": "reaction energy", "definition": "The energy of the products apart less that of the reactants apart. It's negative where the step releases energy. The surface after was relaxed from this path's end, and may not be in its lowest form.", "eV": {"r²SCAN+rVV10": 0.25, "HSE06-D3(BJ)": 0.38, "rev-vdW-DF2": 0.37, "RPBE": 0.63, "ωB97M-V": 0.22, "r²SCAN+rVV10 in VASP": 0.24}, "agreement": "The slab's 4 methods with dispersion agree on the sign, and span 0.16 eV, or 64% of r²SCAN+rVV10's value. RPBE, without dispersion, has the same sign as r²SCAN+rVV10.", "zero_point_term_to_add_eV": {"r²SCAN+rVV10": -0.12}}, {"quantity": "reaction energy before anything leaves", "definition": "The energy of the path's end less that of the reactants apart.", "eV": {"r²SCAN+rVV10": 0.07, "HSE06-D3(BJ)": 0.27, "rev-vdW-DF2": 0.31, "RPBE": 1.0, "ωB97M-V": 0.06, "r²SCAN+rVV10 in VASP": 0.09}, "agreement": "The slab's 4 methods with dispersion agree on the sign, and span 0.25 eV. RPBE, without dispersion, has the same sign as r²SCAN+rVV10.", "zero_point_term_to_add_eV": {"r²SCAN+rVV10": -0.06}}, {"quantity": "desorption energy of what leaves", "definition": "The energy of the products apart less that of the path's end. It includes the surface's relaxation afterwards, and no barrier to it was searched for.", "eV": {"r²SCAN+rVV10": 0.18, "HSE06-D3(BJ)": 0.11, "rev-vdW-DF2": 0.06, "RPBE": -0.37, "ωB97M-V": 0.17, "r²SCAN+rVV10 in VASP": 0.16}, "agreement": "The slab's 4 methods with dispersion agree on the sign, and span 0.12 eV, or 67% of r²SCAN+rVV10's value. RPBE, without dispersion, has the opposite sign to r²SCAN+rVV10.", "zero_point_term_to_add_eV": {"r²SCAN+rVV10": -0.06}}], "rate_constants": {"about": "log₁₀ of rates in s⁻¹ over one saddle at one site, by harmonic transition-state theory. Each takes its method's energies, and r²SCAN+rVV10's quantum vibrations of the atoms that the zero-point terms cover, with those under 50 cm⁻¹ raised to that. The spread is that of the methods with dispersion. It isn't the whole error, since tunnelling, other paths, anharmonic motion and the other atoms' entropy are left out. None is given where a barrier is too low for the theory, or from a molecule that the method binds by under 3kT. They haven't been checked against measurements, and aren't rates of growth or etching.", "tables": [{"of": "From the gas over the saddle. It's for a free site and an ideal gas at 1 Torr, and holds while adsorbed molecules mostly desorb again. None is given where they would mostly fill the site. The products lie above this saddle, so the whole step can be far slower.", "rates": [{"celsius": 150, "log10_per_second": {"r²SCAN+rVV10": -0.1, "HSE06-D3(BJ)": -2.5, "rev-vdW-DF2": -2.8, "RPBE": -11.2, "ωB97M-V": 0.0}, "spread_in_decades": 2.8}, {"celsius": 250, "log10_per_second": {"r²SCAN+rVV10": 0.1, "HSE06-D3(BJ)": -1.9, "rev-vdW-DF2": -2.2, "RPBE": -9.0, "ωB97M-V": 0.1}, "spread_in_decades": 2.3}, {"celsius": 350, "log10_per_second": {"r²SCAN+rVV10": 0.2, "HSE06-D3(BJ)": -1.4, "rev-vdW-DF2": -1.7, "RPBE": -7.4, "ωB97M-V": 0.3}, "spread_in_decades": 2.0}]}, {"of": "From the path's start over the saddle. The molecule can desorb instead, so this doesn't rank gases by how readily they react. The products lie above this saddle, so the whole step can be far slower.", "rates": [{"celsius": 150, "log10_per_second": {"r²SCAN+rVV10": 0.3, "HSE06-D3(BJ)": -0.8, "rev-vdW-DF2": -0.3, "RPBE": -2.3, "ωB97M-V": 0.9}, "spread_in_decades": 1.7}, {"celsius": 250, "log10_per_second": {"r²SCAN+rVV10": 2.7, "HSE06-D3(BJ)": 1.8, "rev-vdW-DF2": 2.2, "RPBE": 0.6, "ωB97M-V": 3.2}, "spread_in_decades": 1.4}, {"celsius": 350, "log10_per_second": {"r²SCAN+rVV10": 4.3, "HSE06-D3(BJ)": 3.6, "rev-vdW-DF2": 4.0, "RPBE": 2.6, "ωB97M-V": 4.8}, "spread_in_decades": 1.2}]}]}, "states": {"about": "All of these are r²SCAN+rVV10's, unless a key names another method. An atom's number is its place in the cell, and a bonded neighbour is any atom within about 1.3 times the sum of the covalent radii, which at a saddle can be a mere contact. Energies count from the surface before the step, with any arriving gas far away. An imaginary wavenumber is from DFT's curvature along a direction that the optimiser's model gave, so its size is a lower limit. Stiff vibrations are the harmonic ones above 1300 cm⁻¹, of the atoms around the reacting bonds alone. Atoms' moments are Hirshfeld's. A slab's gap and edges are those of the whole thin slab at its k-points, surface states and underside included, so they aren't the material's own. Where a molecule has no bound empty level, its LUMO is a state of its box. The dipole is the whole cell's, and is positive where its positive end is on top.", "in_order": [{"state": "the surface before the step", "is": "a minimum", "lengths_Å": {"Cl61–Ni23": 2.3}, "bonded_neighbours_Å": {"Ni23": "Cl66 2.30, Cl61 2.30, Cl48 2.32, Cl57 2.41, Cl58 2.41", "Cl61": "Ni24 2.30, Ni23 2.30"}, "bader_charges_e": {"Ni23": 1.11, "Cl61": -0.57}, "moments_muB": {"cell": 48.0, "Ni23": 1.62}, "gap_eV": {"r²SCAN+rVV10": 1.77, "HSE06-D3(BJ)": 3.66}, "band_edges_from_the_vacuum_eV": {"r²SCAN+rVV10": {"highest_filled": -6.74, "lowest_empty": -4.97}, "HSE06-D3(BJ)": {"highest_filled": -7.54, "lowest_empty": -3.88}}, "dipole_e_Å": 0.0}, {"state": "the arriving gas", "is": "a molecule of C₂H₄O₂", "lengths_Å": {"H73–O74": 0.97}, "bonded_neighbours_Å": {"H73": "O74 0.97", "O74": "H73 0.97, C75 1.36", "O77": "C75 1.20"}, "bader_charges_e": {"H73": 0.59, "O74": -1.15, "O77": -1.23}, "homo_lumo_gap_eV": {"r²SCAN+rVV10": 6.05, "HSE06-D3(BJ)": 7.23}}, {"state": "the path's start", "is": "a minimum", "energy_eV": -1.07, "lengths_Å": {"O77–Ni23": 2.02, "H73–Cl61": 2.04, "H73–O74": 0.99, "Cl61–Ni23": 2.4}, "bonded_neighbours_Å": {"Ni23": "O77 2.02, Cl66 2.34, Cl61 2.40, Cl57 2.43, Cl48 2.44, Cl58 2.45", "Cl61": "Ni24 2.33, Ni23 2.40", "H73": "O74 0.99", "O74": "H73 0.99, C75 1.31", "O77": "C75 1.23, Ni23 2.02"}, "bader_charges_e": {"Ni23": 1.18, "Cl61": -0.59, "H73": 0.62, "O74": -1.19, "O77": -1.24, "sum over the atoms from the gas": 0.03}, "moments_muB": {"cell": 48.0, "Ni23": 1.62}, "gap_eV": {"r²SCAN+rVV10": 1.67, "HSE06-D3(BJ)": 3.54}, "dipole_e_Å": 0.61}, {"state": "the saddle", "is": "a saddle", "energy_eV": 0.08, "lengths_Å": {"O77–Ni23": 1.98, "H73–Cl61": 1.3, "H73–O74": 2.11, "Cl61–Ni23": 2.59}, "angles_deg": {"Cl61–Ni23–O77": 86, "O74–H73–Cl61": 122, "Ni23–Cl61–H73": 95}, "imaginary_wavenumber_per_cm": 137, "bonded_neighbours_Å": {"Ni23": "O77 1.98, Cl66 2.34, Cl57 2.40, Cl58 2.40, Cl48 2.44, Cl61 2.59", "Cl61": "H73 1.30, Ni23 2.59", "H73": "Cl61 1.30", "O74": "C75 1.28, Ni24 2.00", "O77": "C75 1.26, Ni23 1.98"}, "bader_charges_e": {"Ni23": 1.18, "Cl61": -0.29, "H73": 0.37, "O74": -1.25, "O77": -1.24}, "moments_muB": {"cell": 48.0, "Ni23": 1.62}, "gap_eV": {"r²SCAN+rVV10": 1.73, "HSE06-D3(BJ)": 3.62}, "dipole_e_Å": 0.31, "other_bonds_since_the_reactants": "Ni24–O74 formed"}, {"state": "the path's end", "is": "a minimum", "energy_eV": 0.07, "lengths_Å": {"O77–Ni23": 1.98, "H73–Cl61": 1.29, "H73–O74": 2.61, "Cl61–Ni23": 2.6}, "bonded_neighbours_Å": {"Ni23": "O77 1.98, Cl66 2.35, Cl58 2.39, Cl57 2.40, Cl48 2.44, Cl61 2.60", "Cl61": "H73 1.29, Ni23 2.60, Ni24 2.60", "H73": "Cl61 1.29", "O74": "C75 1.27, Ni24 1.98", "O77": "C75 1.27, Ni23 1.98"}, "bader_charges_e": {"Ni23": 1.18, "Cl61": -0.26, "H73": 0.35, "O74": -1.25, "O77": -1.25}, "moments_muB": {"cell": 48.0, "Ni23": 1.62}, "gap_eV": {"r²SCAN+rVV10": 1.72, "HSE06-D3(BJ)": 3.61}, "dipole_e_Å": 0.3, "other_bonds_since_the_reactants": "Ni24–O74 formed"}, {"state": "the surface after the step", "is": "a minimum", "lengths_Å": {"O77–Ni23": 2.03}, "stiff_vibrations_per_cm": [1347, 1405, 1447, 1466, 1600, 3042, 3103, 3162], "bonded_neighbours_Å": {"Ni23": "O77 2.03, O74 2.17, Cl66 2.36, Cl48 2.38, Cl57 2.42, Cl58 2.45", "O74": "C75 1.31, Ni24 2.05, Ni23 2.17", "O77": "C75 1.25, Ni23 2.03"}, "bader_charges_e": {"Ni23": 1.19, "O74": -1.22, "O77": -1.19}, "moments_muB": {"cell": 48.0, "Ni23": 1.62}, "gap_eV": {"r²SCAN+rVV10": 1.64, "HSE06-D3(BJ)": 3.52}, "band_edges_from_the_vacuum_eV": {"r²SCAN+rVV10": {"highest_filled": -6.5, "lowest_empty": -4.86}, "HSE06-D3(BJ)": {"highest_filled": -7.32, "lowest_empty": -3.8}}, "dipole_e_Å": 0.2, "other_bonds_since_the_reactants": "Ni23–O74 and Ni24–O74 formed"}, {"state": "the leaving gas", "is": "a molecule of HCl", "lengths_Å": {"H73–Cl61": 1.28}, "stiff_vibrations_per_cm": [2971], "bonded_neighbours_Å": {"Cl61": "H73 1.28", "H73": "Cl61 1.28"}, "bader_charges_e": {"Cl61": -0.29, "H73": 0.29}, "homo_lumo_gap_eV": {"r²SCAN+rVV10": 7.77, "HSE06-D3(BJ)": 8.29}}]}, "structures": {"about": "Positions in Å of the reacting groups and the atoms that hold them, with the vacuum along +z. The minima and saddles are r²SCAN+rVV10's. The slab is periodic in its plane, so two bonded atoms may be printed a cell apart.", "the path's start": "Ni23 9.68 2.06 13.71; Ni24 12.57 0.06 13.46; Cl48 9.74 2.11 11.28; Cl57 9.14 4.42 13.55; Cl58 12.10 2.40 13.58; Cl61 10.28 -0.26 13.78; Cl66 7.37 1.74 13.83; H73 10.43 0.14 15.77; O74 10.55 0.52 16.68; C75 10.21 1.79 16.69; C76 10.38 2.47 18.00; O77 9.80 2.40 15.70; H78 10.42 1.75 18.82; H79 9.58 3.19 18.15; H80 11.32 3.02 17.97", "the saddle": "Ni23 9.77 2.11 13.72; Ni24 12.61 0.22 13.68; Cl48 9.73 2.13 11.28; Cl57 9.20 4.44 13.62; Cl58 12.12 2.54 13.46; Cl61 10.03 -0.45 13.49; Cl66 7.46 1.80 13.96; H73 10.39 -0.64 14.72; O74 11.99 0.42 15.58; C75 11.19 1.23 16.16; C76 11.41 1.43 17.63; O77 10.23 1.85 15.63; H78 11.61 0.48 18.12; H79 10.57 1.94 18.09; H80 12.31 2.04 17.75", "the path's end": "Ni23 9.79 2.12 13.72; Ni24 12.60 0.23 13.71; Cl48 9.74 2.14 11.27; Cl57 9.21 4.45 13.62; Cl58 12.12 2.55 13.46; Cl61 10.10 -0.44 13.44; Cl66 7.48 1.79 13.95; H73 9.96 -0.68 14.70; O74 12.11 0.50 15.61; C75 11.22 1.21 16.16; C76 11.36 1.41 17.65; O77 10.23 1.77 15.61; H78 11.84 0.55 18.11; H79 10.40 1.62 18.10; H80 12.01 2.28 17.80"}, "run_times": ["search for a molecule's low forms with the learned potential OrbMol-v2, 2 runs (2 to 8 atoms): 9 to 14 s each on 8 vCPUs (AMD EPYC, Intel Xeon).", "search for the step's paths with the learned potential PET-MAD and D3(BJ) (80 atoms): 3,262 s on 16 vCPUs (AMD EPYC).", "r²SCAN+rVV10 relaxation in our DFT code, with the learned potential PET-MAD choosing the steps, 14 runs (72 to 80 atoms): 129 to 788 s each on 16 vCPUs (AMD EPYC, AMD EPYC 9755, Intel Xeon, Intel Xeon 6975P-C).", "r²SCAN+rVV10 single point in our DFT code, with a search for lower electronic states, 17 runs (72 to 80 atoms): 85 to 290 s each on 16 vCPUs (AMD EPYC, AMD EPYC 9755, Intel Xeon, Intel Xeon 6975P-C).", "r²SCAN+rVV10 relaxation of a molecule in our DFT code, with the learned potential PET-MAD choosing the steps, 3 runs (2 to 8 atoms): 15 to 25 s each on 8 vCPUs (AMD EPYC, AMD EPYC 9755).", "r²SCAN+rVV10 single point of a molecule in our DFT code, with a search for lower electronic states, 5 runs (2 to 8 atoms): 13 to 40 s each on 8 vCPUs (AMD EPYC, AMD EPYC 9755).", "r²SCAN+rVV10 search for saddles and their ends in our DFT code, with the learned potential PET-MAD choosing the steps (80 atoms): 18,060 s on 16 vCPUs (Intel Xeon).", "rev-vdW-DF2 single point of a molecule in our DFT code, with a search for lower electronic states, 4 runs (2 to 8 atoms): 12 to 44 s each on 8 vCPUs (AMD EPYC, Intel Xeon).", "RPBE single point of a molecule in our DFT code, with a search for lower electronic states, 4 runs (2 to 8 atoms): 9 to 55 s each on 8 vCPUs (AMD EPYC, Intel Xeon).", "HSE06-D3(BJ) single point of a molecule in our DFT code, with a search for lower electronic states, 4 runs (2 to 8 atoms): 10 to 55 s each on 8 vCPUs (AMD EPYC, Intel Xeon).", "ωB97M-V single point of a molecule in our DFT code, with a search for lower electronic states, 4 runs (2 to 8 atoms): 28 to 151 s each on 8 vCPUs (AMD EPYC, Intel Xeon).", "rev-vdW-DF2 single point in our DFT code, with a search for lower electronic states, 3 runs (72 to 78 atoms): 51 to 264 s each on 16 vCPUs (AMD EPYC, Intel Xeon).", "RPBE single point in our DFT code, with a search for lower electronic states, 3 runs (72 to 78 atoms): 32 to 139 s each on 16 vCPUs (AMD EPYC, Intel Xeon).", "HSE06-D3(BJ) single point in our DFT code, with a search for lower electronic states, 2 runs (72 to 78 atoms): 22 to 27 s each on one H100.", "ωB97M-V single point in our DFT code, with a search for lower electronic states, 2 runs (72 atoms): 49 to 50 s each on one H200.", "rev-vdW-DF2 single points on 4 structures in our DFT code, with a search for lower electronic states (80 atoms): 423 s on 16 vCPUs (Intel Xeon 6975P-C).", "RPBE single points on 4 structures in our DFT code, with a search for lower electronic states (80 atoms): 286 s on 16 vCPUs (Intel Xeon 6975P-C).", "HSE06-D3(BJ) single points on 4 structures in our DFT code, with a search for lower electronic states (80 atoms): 91 s on one H100.", "ωB97M-V single points on 4 structures in our DFT code, with a search for lower electronic states (80 atoms): 229 s on one H100.", "r²SCAN+rVV10 force constants by finite differences in our DFT code, 5 runs (72 to 80 atoms): 1,133 to 2,660 s each on 16 vCPUs (AMD EPYC 9755, Intel Xeon 6975P-C).", "r²SCAN+rVV10 force constants by finite differences in our DFT code, 2 runs (2 to 8 atoms): 23 to 514 s each on 8 vCPUs (AMD EPYC, Intel Xeon).", "search for bound states with the learned potential PET-MAD and D3(BJ) (80 atoms): 196 s on 16 vCPUs (AMD EPYC).", "HSE06-D3(BJ) single point in our DFT code, with a search for lower electronic states (72 atoms): 25 s on one H200.", "search for low forms with the learned potential PET-MAD and D3(BJ) (78 atoms): 631 s on 16 vCPUs (AMD EPYC).", "anneals by molecular dynamics, and relaxations with a learned potential, and not DFT (78 atoms): 114 s on one shared H100.", "ωB97M-V single point in our DFT code, with a search for lower electronic states (78 atoms): 46 s on one H100.", "r²SCAN+rVV10 relaxation of a molecule in our DFT code, with the learned potential OrbMol-v2 choosing the steps, 2 runs (2 to 8 atoms): 13 to 18 s each on 16 vCPUs (AMD EPYC)."]}